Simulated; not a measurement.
{"formula": "Ce5Sb3", "space_group": "P6_3/mcm", "property": "magnetic ground state among collinear orders", "method": {"name": "r²SCAN+rVV10", "program": "dft", "known_error": "On compounds of Ce, Yb and the actinides in our tests, it told rightly whether a magnet has a net moment or is an antiferromagnet in 29 of 41, and gave moments to 30 of 43 that have no magnetic order."}, "notes": ["The moments are spins alone, and a site's is that within a sphere whose radius is about 0.4 of its atom's shortest bond.", "A label such as Ce1 counts that element's sites, in the structure's order.", "The values with spin–orbit coupling rest on a further run, with no atom moved and the spins started along c. All the others leave it out. A small change in Ce's spin doesn't show that the coupling matters little.", "The polarisation is averaged over about 0.1 eV.", "r²SCAN leaves the 4f electron of trivalent Ce at the Fermi level, which can make an insulator a metal. A partly filled 4f shell has several states in r²SCAN, and a calculation can end in one that is up to 0.1 eV per atom above the lowest.", "r²SCAN+rVV10 can give a metal moments that are too large, or that the real one lacks, and can choose the wrong order.", "The moment on Ce is the spin alone, without the orbital moment, which opposes the spin and is usually larger."], "caution": "Some of these results are doubtful; see the notes after them.", "values": {"magnetic_order": "ferrimagnetic", "kind_of_order_is_decided_in_this_method": true, "net_moment_μB_per_formula_unit": 4.18, "magnetisation_T": 0.2, "site_moments_μB": {"Ce1": [1.4, -1.19], "Ce2": 1.11, "Sb": -0.04}, "spin_polarisation_at_fermi_level_percent": 37, "with_spin_orbit": {"sizes_of_spin_moments_μB": {"Ce": {"from": 1.08, "to": 1.31}}, "net_spin_moment_μB_per_formula_unit": 3.95}, "without_it_on_the_same_k_points": {"sizes_of_spin_moments_μB": {"Ce": {"from": 1.09, "to": 1.33}}, "net_spin_moment_μB_per_formula_unit": 3.99}, "list_of_orders_from_another_structure_or_filling": [{"order": "the ground state's order (spins opposed in none of the Ce1–Ce1 pairs at 3.19 Å, half of the Ce1–Ce2 pairs at 3.87 Å, none of the Ce2–Ce2 pairs at 4.06 Å and none at 4.34 Å)", "energy_meV_per_magnetic_atom": -19.3}, {"order": "spins opposed in none of the Ce1–Ce1 pairs at 3.19 Å, half of the Ce1–Ce2 pairs at 3.87 Å, 1/3 of the Ce2–Ce2 pairs at 4.06 Å and 1/3 at 4.34 Å", "energy_meV_per_magnetic_atom": -16.7}, {"order": "spins opposed in none of the Ce1–Ce1 pairs at 3.19 Å, half of the Ce1–Ce2 pairs at 3.87 Å, 1/3 of the Ce2–Ce2 pairs at 4.06 Å and 2/3 at 4.34 Å", "energy_meV_per_magnetic_atom": -9.8}, {"order": "parallel spins", "energy_meV_per_magnetic_atom": 0}, {"order": "spins opposed in all of the Ce1–Ce1 pairs at 3.19 Å, half of the Ce1–Ce2 pairs at 3.87 Å, 1/3 of the Ce2–Ce2 pairs at 4.06 Å and 2/3 at 4.34 Å", "energy_meV_per_magnetic_atom": 15.6}]}, "structure": {"cell": {"a": 9.42, "c": 6.449}, "sites": [["Ce", "4d", "1/3", "2/3", 0], ["Ce", "6g", 0.2544, 0, 0.25], ["Sb", "6g", 0.6163, 0, 0.25]], "relaxed_in": "r²SCAN+rVV10", "starting_structure": "a calculated one from the Materials Project"}, "ground_state": {"method": "r²SCAN+rVV10", "program": "dft", "energy_above_hull_meV_per_atom": 33}, "notes_on_the_results": {"notes": ["By their coarse meshes of k-points, the list's energies can be several meV off.", "The runs in the list of orders had another structure, spin state or filling of the orbitals than the ground state, so their energies don't measure the coupling of its spins.", "Spins are parallel out to 3.22 Å, and opposed in half of the Ce1–Ce2 pairs at 3.92 Å and in none of the Ce2–Ce2 pairs at 4.02 Å.", "This is the lowest state found from 55 collinear starts. The list's distances and energies, per Ce, are from rougher runs with fewer k-points, on the structure to which parallel spins first relaxed. With the two compared states relaxed and with the full k-points, this state lies 7.2 meV per Ce below parallel spins. The list leaves out further states, from −10.7 up.", "Parallel spins gain 23 meV per Ce in another structure, to which an opposed order led, and the comparison allows for that. Much of that gain may come from another filling of the f orbitals, and not from the atoms' moves."]}}